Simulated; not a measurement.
{"formula": "Sr2BiTaO6", "space_group": "P4mm", "property": "effective masses", "method": {"name": "r²SCAN without spin–orbit coupling or phonons, as the bare bands' conductivity masses, averaged over each edge's carriers at 300 K", "program": "The DFT code and BoltzTraP2 26.3.1", "known_error": "Without spin–orbit coupling, masses in compounds of Tl, Pb, Bi, Po or At can be far off, and in our tests on two lead chalcogenides were about four times the measured ones or more."}, "notes": ["A carrier's mass is the harmonic mean over directions.", "The distance to the next band is the least at one k-point, among the states within 0.1 eV of the edge.", "Spin–orbit coupling on its heavy atoms can change the masses markedly.", "Coordinates of k are in the reciprocal axes of the conventional cell.", "The remaining notes are on the crystal's structure and ground state.", "With spin–orbit coupling a gap in r²SCAN is usually too narrow, so it needn't be nearer the real one than the gap without."], "values": {"electron_mass_mₑ": 1.2, "electron_masses_by_direction_mₑ": {"in the ab plane": 1.4, "along c": 0.9}, "electron_density_of_states_mass_mₑ": 2.7, "effective_density_of_conduction_states_at_300_K_per_cm3": 1.1e+20, "conduction_bottom_at": "near k = (0.14, 0, 0)", "distance_to_the_next_conduction_band_eV": 0.31, "hole_mass_mₑ": 0.45, "hole_masses_by_direction_mₑ": {"in the ab plane": 7.4, "along c": 0.16}, "hole_density_of_states_mass_mₑ": 1.8, "effective_density_of_valence_states_at_300_K_per_cm3": 6.2e+19, "valence_top_at": "A", "distance_to_the_next_valence_band_eV": 2.1}, "structure": {"cell": {"a": 5.854, "c": 4.704}, "sites": [["Sr", "2c", 0.5, 0, 0], ["Bi", "1a", 0, 0, 0.4229], ["Ta", "1b", 0.5, 0.5, 0.4256], ["O", "1a", 0, 0, 0.8958], ["O", "1b", 0.5, 0.5, 0.8178], ["O", "4d", 0.2728, 0.2728, 0.3161]], "relaxed_in": "r²SCAN", "starting_structure": "a calculated one from the Alexandria database"}, "ground_state": {"method": "r²SCAN", "program": "dft", "energy_above_hull_meV_per_atom": 129, "magnetic_order": "none"}, "notes_on_the_results": {"notes": ["The remaining notes are on the crystal's structure and ground state.", "Without spin–orbit coupling, a wide gap in r²SCAN of an oxide of Bi is typically within about 10% of the measured edge of absorption."]}, "run_times": {"this_property": ["r²SCAN single point with band energies, 2 runs (10 atoms, 54 k-points): 9 s (bands at 1 k-point) and 18 s (bands at 42 k-points) on 4 vCPUs (Intel Xeon).", "r²SCAN single point with band energies, 5 runs (10 atoms, 54 k-points): from 12 s (bands at 251 k-points) to 19 s (bands at 320 k-points) on 16 vCPUs (Intel Xeon), summing to 72 s.", "BoltzTraP2, band interpolation and Boltzmann transport (10 atoms, 4 bands, 704 irreducible k-points): 16 s on 4 vCPUs (AMD EPYC).", "Together these used 22 vCPU-minutes."]}}